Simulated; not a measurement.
{"formula": "K3Y3SnS8", "space_group": "R-3m", "property": "orbital make-up of the electronic states", "method": {"name": "r²SCAN+rVV10, with Löwdin's projections of the states", "program": "our DFT code", "known_error": "In our tests on 61 crystals, our DFT code and VASP agreed within 0.05 eV on a centre and 1 point on a share nine times in ten, but another choice of orbitals often changes a share by 10 to 60% of itself, and typically moves a centre by 0.1 eV, or by 0.3 for an early metal's d and 0.7 for a metal's p."}, "notes": ["Our DFT code projects the states on free atoms' orbitals, made orthogonal by Löwdin's method, and our own script averages over energy, so counts and shares are approximate.", "A shell's centre is the mean energy of the middle 80% of its filled states, over all its element's atoms, and its marks are the means around their 10% and 90% points. Its count includes its share of the bonds, so a formally empty shell has one too.", "Energies are from the valence-band top, and states are counted down to −17 eV. A shell may have gaps between its marks, so its centre is a mean and needn't be a level. Weight in a distant band can pull a mark far out, and the centre too.", "The shares of the highest filled and the lowest empty state are means over any states that are degenerate with them. Those within 0.3 eV can differ, since a flatter band nearby can outweigh that state.", "The rest of the states lies in shells that aren't named, such as most elements' outer s, or in no orbital, as between the atoms. Most metals' empty p shells aren't projected on, so their neighbours' counts and shares take in part of that weight.", "The d shell of Y is wide enough to take in part of the neighbours' states, so its weight in the filled states can be too high.", "These states are calculated without spin–orbit coupling, which would split Sn 5p."], "caution": "The crystal's structure or ground state is in some doubt; see the notes after the results.", "structure": {"cell": {"a": 7.899, "c": 22.209}, "sites": [["K", "9d", 0.5, 0, 0.5], ["Y", "9e", 0.5, 0, 0], ["Sn", "3a", 0, 0, 0], ["S", "6c", 0, 0, 0.2659], ["S", "18h", 0.1582, 0.8418, 0.0656]], "relaxed_in": "r²SCAN+rVV10", "starting_structure": "a calculated one from the Alexandria database"}, "values": {"filled_shells": {"K 3p": {"electrons_per_atom": 6.0, "centre_eV": -12.66, "lower_mark_eV": -12.9, "upper_mark_eV": -12.2}, "Y 4d": {"electrons_per_atom": 1.7, "centre_eV": null, "lower_mark_eV": null, "upper_mark_eV": -1.0}, "Sn 5s": {"electrons_per_atom": 1.2, "centre_eV": -7.16, "lower_mark_eV": -12.3, "upper_mark_eV": -5.9}, "Sn 5p": {"electrons_per_atom": 1.9, "centre_eV": null, "lower_mark_eV": null, "upper_mark_eV": -2.4}, "S 3p": {"electrons_per_atom": 4.9, "centre_eV": -1.45, "lower_mark_eV": -3.0, "upper_mark_eV": -0.4}}, "shares_within_0.3_eV_of_the_valence_band_top_percent": {"S 3p": 96, "Y 4d": 2, "the rest": 2}, "shares_within_0.3_eV_of_the_conduction_band_bottom_percent": {"Y 4d": 35, "Sn 5s": 32, "S 3p": 24, "the rest": 8}, "shares_of_the_highest_filled_state_percent": {"S 3p": 98, "the rest": 1}, "shares_of_the_lowest_empty_state_percent": {"Y 4d": 35, "Sn 5s": 33, "S 3p": 22, "the rest": 10}}, "ground_state": {"method": "r²SCAN+rVV10", "program": "our DFT code", "energy_above_hull_meV_per_atom": 25, "magnetic_order": "none"}, "notes_on_the_results": {"notes": ["Part of Y 4d lies far down, among the s bands, which pull its lower mark down to −11.2 eV, and can pull its centre too, which comes out at −2.94 eV, so neither is given as a value.", "Part of Sn 5p lies far down, among the s bands, which pull its lower mark down to −11.5 eV, and can pull its centre too, which comes out at −5.24 eV, so neither is given as a value.", "The highest energy at which K 3p holds most of the states is −12.53 eV, with no empty range between that and the next filled states.", "The remaining notes are on the crystal's structure and ground state.", "At its size, the gap in r²SCAN+rVV10 is typically 20 to 40% too narrow, by our tests, and can be under half the real one."]}, "run_times": {"this_property": ["Our DFT code, r²SCAN+rVV10 single point with density of states (15 atoms, 4×4×4 k-mesh, 9×9×9 k-mesh for the density of states): 39 s on 16 vCPUs (Intel Xeon)."]}}